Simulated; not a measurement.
{"what": "Modifying a surface, as before an etch: added HF, on a rearranged form of amorphous Ta₂O₅ with OH", "coverage": "8 HF molecules in the cell, which is 6.3 per nm²", "series": "The coverage changes, through 1, 2, 4, 6 and 8 in the cell.", "method": "Plane-wave PAW DFT in our DFT code, with a smooth cutoff centred on 570 eV, a Γ-centred 2×2 mesh, a dipole correction, and Gaussian smearing of 0.02 eV, extrapolated to zero. Slabs and gases were relaxed in r²SCAN+rVV10. RPBE, rev-vdW-DF2 and HSE06 are single points on the r²SCAN+rVV10 structures and lattice, and of those only rev-vdW-DF2 has dispersion. The cell keeps the untreated lattice, so a modified layer can be strained. Energies have no zero-point, thermal or spin–orbit terms, and none is a barrier. Each slab's energy had a search for lower electronic states, spin-polarised ones included (a lighter one in HSE06). Each gas is the lowest of a few shapes, in each functional's own lowest spin, which needn't be the measured ground state.", "starting_surface": "Ta₂₄H₁₂O₆₆, over 127.0 Å². The slab was cut from a glass that the learned potential PET-MAD-S 1.6 quenched from the melt, and that r²SCAN+rVV10 relaxed to zero stress. Its lower part is held, and carries three split water molecules. That potential placed the water, and annealed the slab, and r²SCAN+rVV10 then chose among several forms. This is one patch of 1.3 nm² of one glass, whose sites differ from each other and from other patches'. All that, and any count in its name, describes the surface as it was first made. A further search with nothing added, on learned potentials and then in DFT, found a rearranged form, which is the start here. Its energy against the first, in eV a cell, is -1.00 in r²SCAN+rVV10, -0.46 in RPBE and -0.94 in rev-vdW-DF2. Back bonds broken: 5 Ta–O. New ones: 2 Ta–O. It has 2 fewer OH and 1 more H₂O. Some H has gone into the slab, down to 3.2 Å under the first form's top cation. Atoms other than H, N, O, S and halogens that lie over 1.2 Å from the first places that they best match: 1 Ta (up to 2.4 Å). A real surface needn't have this form.", "search": "Basin hopping with short anneals, on the learned potentials PET-MAD-XS and PET-MAD-S (1.6), which have no spin, tried 10,778 structures, with the added atoms on the surface, in its bonds and beneath it. From the lowest, 200 more were tried on another learned potential. The lowest from a search that began on the surface as it was first made was a start and a candidate too. The lowest structures at a neighbouring coverage (after a further search) and with other added elements were also tried here, first on a learned potential. The surface's own atoms could move, but none was added or lost. A structure didn't count if a molecule had come off (but for a hydride that hydrogen bonds hold), if two like added atoms had bonded, if one lay among the held atoms, or if it stood over 6 Å above the starting top. DFT calculated 21 of them and relaxed 12, with PET-MAD-S choosing the optimiser's steps. The lowest in this cell needn't be the real surface's form, nor one that it can reach.", "known_errors": "This surface's values haven't been checked against measurements. On elemental metals, r²SCAN+rVV10 overbound 14 measured adatoms by a mean 12% of their bonds (0.41 eV), and RPBE erred by 5%. Against nine measured enthalpies of reactions among main-group gases, the bare electronic energies were off by a mean 2% (0.16 eV) in r²SCAN+rVV10, 8% in RPBE, 5% in rev-vdW-DF2 and 2% in HSE06. Against four of tungsten's fluorides, which also lack spin–orbit coupling, r²SCAN+rVV10 overbound by a mean 7% (0.9 eV). Removal energies haven't been checked against measurements, and aren't etch rates. They can jump by several eV between coverages, with how well the hole heals. Of about 1,600 whose remaining atoms another calculation also reached, a fifth were over 10% lower with the rest in its lowest known form. RPBE's removal energies can be far below the others'. In one test each on Si, TiN and HfO₂, relaxing the slabs in RPBE at its own volume raised them by 1, 5 and 19% (up to 0.65 eV), which closed under a fifth of that difference. A second search, twice as hard and from another seed, ended over 0.05 eV a cell above or below the first in 3 of 78 plain overlayers, and in 33 of 76 rebuilt layers. Those 33 differed by a median 3% of the mean reaction energy (0.04 eV), and four by over 10%. On the same structures and one k-point, VASP differed from our DFT code by a mean 0.7% in both 173 reaction energies (0.01 eV) and 100 removal energies (0.03 eV). Lower structures can still have been missed. A rebuilt layer's shift of levels depends on the structure that its search ended in, which all the methods share. In 76 such layers a second search moved it by a mean 22% (0.24 eV) in r²SCAN+rVV10, and by up to 2 eV, with a change of sign. It moved 78 plain overlayers' shifts by a mean 4%, and seven of those by 0.05 to 0.5 eV.", "lowest_structure_in_r²SCAN+rVV10": "Back bonds broken in the cell: 6. Added atoms that lie beneath a neighbour, other than H on N, O or a halogen: 0. Atoms other than H, N, O, S and halogens that lie over 1.2 Å from the starting places that they best match: 1 Ta (up to 2.3 Å; 1 lifted by over 1.5 Å, and at most 1.8). Still whole: 0 of the 8 HF. New bonds among the surface's own atoms: 2 Ta–O. These changes count from the rearranged start. Of the back bonds of the surface as it was first made it breaks fewer (4), so some may only undo that rearrangement. New bonds to the starting surface's terminal groups aren't counted, though those can take part. Formed, and still on the surface: 3 H₂O and 1 H₃O⁺.", "reaction_energies_eV (negative is downhill)": [{"reaction": "HF(g) → HF(surface, split or whole)", "mean_from_the_starting_surface": {"r²SCAN+rVV10": -1.18, "RPBE": -0.81, "rev-vdW-DF2": -1.06, "HSE06": -1.01}, "methods_on_its_sign": "they agree", "mean_from_6_to_8_in_the_cell": {"r²SCAN+rVV10": -1.12, "RPBE": -0.65, "rev-vdW-DF2": -0.98, "HSE06": -0.88}}], "taking_off_an_atom": {"about": "The energy to take one atom of the surface into the gas, alone or with ligands from within 5 Å. PET-MAD-S ranked up to 12 unlike atoms that have enough within that reach, mostly with only their own and the nearest others, and DFT relaxed what the easiest of those left behind. That had no further search, so each value is an upper bound on its reaction's energy in this cell. A lone atom was taken from a modified site. Bonds and moves are net changes, since a like atom can drop into the hole. Only these products were tried.", "from_this_surface": [{"leaves_as": "TaF₅(g)", "its_unpaired_electrons_in_r²SCAN+rVV10": 0, "energy_eV": {"r²SCAN+rVV10": 5.85, "RPBE": 3.78, "rev-vdW-DF2": 5.12, "HSE06": 5.05}, "methods_on_the_sign": "they agree", "bonds_cut": {"Ta–O": 4, "Ta–F": 3}, "net_bonds_gained_by_the_rest": {"Ta–O": 2}, "its_ligands": "It had 2 of its 5 ligands, and took 3 from other atoms.", "atoms_tried": 2, "largest_move_of_the_rest_Å": 1.8}, {"leaves_as": "H₂O(g)", "its_unpaired_electrons_in_r²SCAN+rVV10": 0, "energy_eV": {"r²SCAN+rVV10": 0.94, "RPBE": 0.4, "rev-vdW-DF2": 0.87, "HSE06": 0.67}, "methods_on_the_sign": "they agree", "its_ligands": "It had 2 of its 2 ligands already.", "atoms_tried": 12, "largest_move_of_the_rest_Å": 0.69}]}, "the_modified_layer": {"about": "All in r²SCAN+rVV10, as means over each group. For the surface's own atoms, two numbers are the values before and after the modification. Bonds are judged by distance. A back bond joins two of the starting surface's atoms, other than H and terminal groups, and counts as broken once it's 25% longer or another atom has gone into it. ICOHP (more negative for a stronger covalent bond, and not a bond energy) and the bond order ICOBI come from our DFT code's own, still provisional projection, and compare only between bonds of the same elements. Bader's charges are left out where their basins are in doubt. Löwdin's depend on the projection, and show only trends.", "added_atoms": [{"atoms": "8 F, bonded to 1 Ta", "height_over_those_Å": 1.51, "Bader_charge_e": -0.71, "Löwdin_charge_e": -0.47, "F–Ta": {"length_Å": 1.941, "range_Å": [1.88, 2.0], "ICOHP_eV": -5.86, "ICOBI": 0.65}}, {"atoms": "8 H, bonded to 1 O", "height_over_those_Å": 0.23, "Bader_charge_e": 0.64, "Löwdin_charge_e": 0.42, "H–O": {"length_Å": 0.976, "ICOHP_eV": -9.24, "ICOBI": 0.74}}], "lowest_and_highest_added_atom_over_the_starting_top_Å": [-4.33, -0.7], "mean_distance_to_the_nearest_like_added_atom_Å": {"H": 2.49, "F": 3.02}, "the_surface's_atoms": [{"atoms": "4 O, bonded to 1 H of the added atoms", "rise_Å": 0.11, "Bader_charge_e": [-1.19, -1.25], "change_of_Löwdin_charge_e": -0.03, "back_bonds_an_atom": {"before": 1.5, "kept": 1.5}, "kept_back_bonds": {"to": "Ta", "length_Å": [1.927, 2.114], "ICOHP_eV": [-7.09, -4.21], "ICOBI": [0.897, 0.495]}}, {"atoms": "2 lifted O, bonded to 1 H of the added atoms", "rise_Å": 2.99, "Bader_charge_e": [-1.21, -1.23], "change_of_Löwdin_charge_e": 0.02, "back_bonds_an_atom": {"before": 1.0, "kept": 0.0, "broken": 1.0}}, {"atoms": "1 O, bonded to 2 H of the added atoms", "rise_Å": -0.41, "Bader_charge_e": [-1.19, -1.23], "change_of_Löwdin_charge_e": 0.1}, {"atoms": "4 Ta, bonded to 1 F of the added atoms", "rise_Å": 0.22, "Bader_charge_e": [3.03, 3.09], "change_of_Löwdin_charge_e": 0.07, "back_bonds_an_atom": {"before": 5.2, "kept": 4.5, "broken": 0.8, "new": {"O": 0.2}}, "kept_back_bonds": {"to": "O", "length_Å": [1.944, 1.969], "ICOHP_eV": [-6.72, -6.35], "ICOBI": [0.832, 0.787]}}, {"atoms": "1 Ta, bonded to 2 F of the added atoms", "rise_Å": -0.13, "Bader_charge_e": [3.09, 3.16], "change_of_Löwdin_charge_e": 0.11, "back_bonds_an_atom": {"before": 4.0, "kept": 4.0}, "kept_back_bonds": {"to": "O", "length_Å": [1.994, 2.001], "ICOHP_eV": [-5.85, -5.92], "ICOBI": [0.702, 0.722]}}, {"atoms": "1 lifted Ta, bonded to 2 F of the added atoms", "rise_Å": 1.76, "Bader_charge_e": [3.02, 3.13], "change_of_Löwdin_charge_e": 0.15, "back_bonds_an_atom": {"before": 5.0, "kept": 3.0, "broken": 2.0, "new": {"O": 1.0}}, "kept_back_bonds": {"to": "O", "length_Å": [1.972, 1.943], "ICOHP_eV": [-6.54, -6.71], "ICOBI": [0.834, 0.852]}}], "broken_back_bonds_in_the_cell": 6, "held_by_hydrogen_bonds_alone": {"H₂O": 2, "H₅O₂⁺": 1}}, "levels_eV": {"about": "The edges are the highest filled and lowest empty levels on the mesh, from the vacuum over the top face. The whole slab's are often states of its untreated back, so the upper half's take only levels with a third or more of their weight above about the starting slab's middle, and can jump by 1 eV or more as a level crosses that share. They are a thin slab's, which may be surface states, and aren't the bulk's ionisation energy or electron affinity.", "edges": {"r²SCAN+rVV10": {"before": {"whole_slab": [-7.5, -3.76], "upper_half": [-7.5, -3.62]}, "after": {"whole_slab": [-8.01, -4.18], "upper_half": [-8.24, -4.18]}}, "HSE06": {"before": {"whole_slab": [-8.31, -3.5], "upper_half": [-8.31, -3.35]}, "after": {"whole_slab": [-8.86, -3.91], "upper_half": [-9.1, -3.91]}}}, "rise_of_the_vacuum_level_over_the_held_atoms'_potential": {"r²SCAN+rVV10": 0.31, "RPBE": 0.3, "rev-vdW-DF2": 0.31, "HSE06": 0.31}}, "other_structures": {"others_that_r²SCAN+rVV10_relaxed_to_within_0.01_to_0.2_eV_a_cell": 0, "some_with_other_sites_or_bonds (which needn't be the next lowest)": [{"r²SCAN+rVV10_energy_above_this_one_eV_a_cell": 1.47, "added_atoms": "7 H bonded to 1 O; 6 F bonded to 1 Ta; 1 F bonded to 1 H; 1 F held by hydrogen bonds alone; 1 H bonded to 1 F. Broken bonds of the surface's own: 0."}]}, "structure": {"about": "Relaxed in r²SCAN+rVV10, in Cartesian Å, and without its 46 deepest atoms.", "cell": [[11.128, 0.0, 0.0], [-0.443, 11.412, 0.0], [0.0, 0.0, 32.0]], "added": ["F 5.33 0.35 13.85", "H 6.99 6.81 13.84", "F 7.23 10.58 13.57", "F 7.09 4.41 13.54", "H 0.22 7.65 13.37", "H 1.79 7.88 13.36", "F 9.53 3.71 13.12", "H 5.72 8.89 12.97", "H 0.24 3.20 12.90", "F 9.83 7.22 12.71", "F 3.24 7.57 12.67", "H 2.93 5.53 12.28", "H 7.64 8.02 12.12", "F 2.47 0.61 12.10", "F 9.57 10.00 11.92", "H 4.22 2.83 10.22"], "others": ["H 7.59 8.17 14.30", "O 0.95 8.15 13.79", "O 6.99 7.76 13.67", "H 0.74 9.35 13.63", "O 0.43 10.48 13.47", "H 1.12 11.01 13.01", "O 1.21 3.12 12.90", "H -0.36 10.44 12.88", "H 1.44 2.23 12.62", "O 7.34 1.76 12.43", "Ta 6.47 0.06 12.38", "O 5.23 9.43 12.32", "H 2.02 4.20 12.17", "Ta 7.92 3.52 12.08", "O 2.59 4.87 11.66", "O 5.51 6.88 11.33", "O 8.28 5.50 11.33", "O 7.97 8.06 11.18", "O 0.44 6.44 11.17", "O 5.04 0.49 11.17", "Ta 4.12 8.30 11.03", "O 2.85 9.74 10.96", "O 6.41 3.97 10.94", "O 7.12 10.78 10.88", "Ta 9.71 6.80 10.81", "O 9.24 2.99 10.68", "Ta 3.35 0.13 10.38", "Ta 6.57 5.79 10.29", "Ta 8.55 9.79 10.26", "O 3.06 6.98 10.15", "O 3.51 2.23 9.91", "Ta 1.65 5.79 9.87", "O 0.81 3.86 9.85", "O 9.94 8.30 9.74", "O 1.65 0.89 9.63", "O 9.68 11.19 9.63", "O 10.01 5.45 9.38", "O 4.89 8.89 9.37", "Ta 9.97 3.59 9.08", "O 2.92 4.49 8.93", "O 7.60 6.71 8.92", "O 5.31 5.43 8.91", "O 0.92 9.94 8.77", "Ta 1.92 2.69 8.68", "O 3.66 11.03 8.65", "O 7.98 3.60 8.59", "O -0.07 2.08 8.54", "O 7.80 9.35 8.50", "O 1.03 6.85 8.43", "Ta 0.18 0.04 8.24", "Ta 4.38 9.58 7.64", "Ta 4.34 4.61 7.54", "Ta 0.89 8.54 7.49", "O 2.81 8.55 7.39", "Ta 7.49 7.90 7.37", "O 1.76 1.00 7.23"]}, "run_times": ["r²SCAN+rVV10 relaxation of the starting surface in our DFT code, with other functionals' single points, 2 runs (102 atoms): 768 to 1,795 s each on 16 vCPUs (AMD EPYC, AMD EPYC 9755).", "r²SCAN+rVV10 relaxations of a gas in our DFT code, with other functionals' single points, 3 runs (2 to 6 atoms): 170 to 1,851 s each on 8 vCPUs (AMD EPYC).", "relaxations with the treatment undone, on the learned potential PET-MAD-S (1.6): 46 s on 16 vCPUs (AMD EPYC 9755).", "HSE06 single points in our DFT code, from r²SCAN+rVV10's states, 2 runs (102 to 118 atoms): 68 to 142 s each on one H100.", "basin hopping on the learned potentials PET-MAD-XS and PET-MAD-S (1.6), 3 runs (118 atoms): 2,518 to 3,436 s each on 16 vCPUs (AMD EPYC, Intel Xeon).", "random changes to structures, with no calculation: 11 s on 4 vCPUs (AMD EPYC).", "relaxations with a learned potential, and not DFT, 4 runs (118 atoms): 1 to 21 s each on one shared H100.", "r²SCAN+rVV10 relaxations of a coverage's candidates in our DFT code, with other functionals' single points (118 atoms): 6,392 s on 16 vCPUs (AMD EPYC 9755).", "r²SCAN+rVV10 relaxations of the surfaces that products leave behind, in our DFT code, with other functionals' single points (112 atoms): 4,360 s on 16 vCPUs (AMD EPYC 9755)."]}